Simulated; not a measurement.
{"formula": "Sr2CrBr6", "space_group": "P2_1/c", "property": "band gap", "method": {"name": "HSE06, without phonons or spin–orbit coupling", "program": "dft", "known_error": "In our tests on 44 magnetic insulators of 3d metals, HSE06 missed the measured gap, mostly an edge of absorption, by 0.7 eV on average, and was usually too wide."}, "notes": ["The least direct gap is taken within one spin.", "HSE06's band edges were sought on its k-mesh, at points where the ground state's bands lie at or near their edges, and where its own levels pointed to a narrower gap. So a place that symmetry doesn't fix is usually taken from those bands, and is only rough.", "Excitations within a partly filled d shell can absorb light far below this gap.", "Coordinates of k are in the reciprocal axes of the conventional cell.", "The remaining notes are on the crystal's structure and ground state.", "r²SCAN+U+rVV10 can choose the wrong magnetic order, or give one to a crystal that really has none."], "caution": "The crystal's structure or ground state is in some doubt; see the notes after the results.", "structure": {"cell": {"a": 6.723, "b": 8.091, "c": 11.712, "beta": 124.15}, "sites": [["Sr", "4e", 0.2885, 0.1155, 0.7432], ["Cr", "2a", 0, 0, 0], ["Br", "4e", 0.1354, 0.0262, 0.2497], ["Br", "4e", 0.2256, 0.68, 0.0577], ["Br", "4e", 0.3761, 0.1615, 0.0534]], "relaxed_in": "r²SCAN+U+rVV10 (U = 1 eV on Cr)", "starting_structure": "a calculated one from the Alexandria database"}, "values": {"band_gap_eV": 2.94, "gap_type": "indirect, but nearly direct", "valence_top_at": "Γ", "conduction_bottom_at": "near k = (0.17, 0, 0.17)", "least_direct_gap_eV": 2.96, "least_direct_gap_at": "Γ", "sizes_of_the_largest_moments_within_atomic_spheres_μB": {"Cr": 3.55}}, "ground_state": {"method": "r²SCAN+U+rVV10", "program": "dft", "energy_above_hull_meV_per_atom": 0, "band_gap_eV": 1.41, "magnetic_order": "ferromagnetic", "kind_of_order_is_decided_in_this_method": false}, "notes_on_the_results": {"notes": ["At their nearest, the two edges' k-points lie 0.26 Å⁻¹ apart.", "Both edges belong to the majority spin.", "The remaining notes are on the crystal's structure and ground state.", "The magnetic order is undecided, since the lowest states are too close to rank with confidence.", "The gap depends on the order: in r²SCAN+U+rVV10 and on the same k-points, another state, with opposed spins and no net moment, has a gap that is 0.08 eV wider."]}, "run_times": {"this_property": ["HSE06 single point with band energies (18 atoms, 12 k-points, bands at 7 k-points, spin-polarised): 73 s on 16 vCPUs (Intel Xeon)."]}}